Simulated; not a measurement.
{"formula": "(H3O)2HfF6", "space_group": "P-3m1", "property": "band gap", "method": {"name": "HSE06, without phonons or spin–orbit coupling, but for the values that name the coupling", "program": "dft", "known_error": "In our tests on crystals of molecules or rare-gas atoms, HSE06's gap was 2 to 4.6 eV narrower than our G₀W₀'s and 3.8 narrower than one measured band gap, though 0.3 above one edge of absorption."}, "notes": ["HSE06's band edges were sought on its k-mesh, at points where the ground state's bands lie at or near their edges, and where its own levels pointed to a narrower gap. So a place that symmetry doesn't fix is usually taken from those bands, and is only rough.", "The change that spin–orbit coupling makes to the gap is from HSE06 made self-consistent with it.", "Coordinates of k are in the reciprocal axes of the conventional cell."], "caution": "The crystal's structure or ground state is in some doubt; see the notes after the results.", "structure": {"cell": {"a": 6.693, "c": 4.781}, "sites": [["Hf", "1a", 0, 0, 0], ["O", "2d", "1/3", "2/3", 0.4595], ["H", "6i", 0.2522, 0.7478, 0.3798], ["F", "6i", 0.1411, 0.8589, 0.2396]], "relaxed_in": "r²SCAN+rVV10", "starting_structure": "a calculated one, made by putting other elements into a structure from the Materials Project or the Crystallography Open Database and relaxing it with the learned potential PET-OMat"}, "values": {"band_gap_eV": 9.42, "gap_type": "indirect", "valence_top_at": "near k = (0, 0.47, 0.29)", "conduction_bottom_at": "Γ", "least_direct_gap_eV": 9.47, "least_direct_gap_at": "Γ", "band_gap_with_spin_orbit_eV": 9.42, "least_direct_gap_with_spin_orbit_eV": 9.47}, "ground_state": {"method": "r²SCAN+rVV10", "program": "dft", "energy_above_hull_meV_per_atom": 55, "band_gap_eV": 7.98, "band_gap_with_spin_orbit_eV": 7.98, "magnetic_order": "none"}, "notes_on_the_results": {"notes": ["The remaining notes are on the crystal's structure and ground state.", "The crystal's relaxation moved far from the starting structure.", "The crystal lies 55 meV per atom above another structure of this formula, one built by analogy with a form of ZrO₂H₆F₆, in space group C2/c."]}, "run_times": {"this_property": ["HSE06 single point with band energies, 2 runs (15 atoms, 36 k-points): 6 s (bands at 1 k-point) and 9 s (bands at 3 k-points) on 16 vCPUs (AMD EPYC).", "HSE06+SOC single point with band energies (15 atoms, 36 k-points, bands at 1 k-point): 41 s on 16 vCPUs (AMD EPYC).", "Together these used 15 vCPU-minutes."]}}